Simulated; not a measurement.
{"material": "amorphous SiO₂/largely crystalline HfO₂ with an oxide layer of 75% Pb and 25% Sr", "family": "dipole layers between amorphous silica and largely crystalline hafnia", "design": {"dopant": "Pb", "codopant": "Sr", "share": 25}, "added_cations_1e14_per_cm2": {"Pb": 5.44, "Sr": 1.81}, "method": "Learned potentials made this structure. NEP89 quenched the two films, and PET-MAD relaxed them, and then, with every mass set to 25 u, melted the middle of the stack at 5000 K, held it at 3200 K for 4.5 ps, cooled it to 1400 K in 9 ps and then to 100 K, and relaxed it. r²SCAN at 500 eV (PAW, Γ point, dipole correction) then relaxed it for up to 12 steps, towards 0.12 eV/Å. Atoms tagged 0 stayed where the potentials put them, and those tagged 2 moved as one body. The undoped stacks' and crystalline oxides' values were calculated beforehand in the DFT code, with the same PAW files. A threshold shift is the vacuum step of a blank, which is the same stack with a layer of HfO₂, less this stack's.", "check_against_measurements": "This method missed its check: for six elements, differences between mean shifts were 0.32 V off, where 0.25 was allowed and predicting no change gives 0.44. That supports a large change's direction, and not its size. The other quantities are unchecked. No measured shift was compared for Pb. Measured with Sr alone, in other stacks: the most negative of five caps of unknown dose (Kirsch et al., Applied Physics Letters, 2008), whose shifts were 0.25 to 0.6 V in size (Sivasubramani et al., VLSI Symposium 2007).", "limits": "There is no silicon channel, gate metal or fixed charge, and the layer was put at the interface by hand. The potentials have no explicit long-range electrostatics. PET-MAD's energies favour large dipoles more than r²SCAN's do, so it probably exaggerates differences between layers. The slab's free faces can set its gap. The melt's height is fixed by an assumed volume for each oxide, which the added thickness mostly repeats.", "note": "This is one small glass. Its step scatters from glass to glass by 0.6 to 1.2 V, depending on the layer, so only the mean of many is a prediction. A state's shares are as the DFT code divides it among the atoms, and another division would give other shares.", "zero_of_the_shifts": "The blank only adds HfO₂ to HfO₂, which should shift nothing, yet its vacuum step lies 0.26 ± 0.05 V from that of the stack with no layer, for an unknown cause. So the zero of these shifts is unsure by about that much, and those from the blank were mostly more negative than the measured ones.", "threshold_shift_of_all_cells_V": {"mean": -1.01, "standard_error": 0.082, "cells": 128, "mean_from_the_stack_with_no_layer": -0.745}, "r2SCAN": {"vacuum_step_hafnia_less_silica_eV": -0.378, "slab_gap_eV": 3.708, "highest_filled_state_shares": {"Si": 0.0, "O": 0.95, "Hf": 0.04, "Pb": 0.01, "Sr": 0.0}, "lowest_empty_state_shares": {"Si": 0.02, "O": 0.43, "Hf": 0.08, "Pb": 0.44, "Sr": 0.02}, "threshold_shift_V": -1.535, "largest_force_left_eV_per_angstrom": 1.529, "dopants": {"Pb": {"effective_coordination_number": 3.41, "oxygen_bond_angstrom": 2.382, "share_of_its_oxygens_on_Si": 0.47, "share_of_its_oxygens_on_Hf": 0.53}, "Sr": {"effective_coordination_number": 5.09, "oxygen_bond_angstrom": 2.457, "share_of_its_oxygens_on_Si": 0.36, "share_of_its_oxygens_on_Hf": 0.64}}, "Si_O_Si_bridges": 43, "oxygens_on_one_Si": 10, "O_O_bonds": 0}, "structure_from_the_learned_potentials": {"cell_angstrom": [10.5, 10.5, 30.0], "elements": "Si Si O O O O Si Si O Si Si Si O O Si O O O O O Si Si Si O Si Si O O Si Si O Si O O O O O Si Si O O O O O O O O O O O Si O Si O O O Si O O O Si O O O O O O O O Si Si O O O O O O O O Hf Hf O Hf Hf O O Hf O O Hf Hf O O O Hf O O O O O O O Hf O O Hf Hf Hf Hf O O Hf Hf O O O Hf Hf O O O O O O Hf O O Hf Hf O O O O Hf O O Hf O O O Hf O Hf O O Pb Pb Pb O O O O O Sr Sr Pb Pb O O Pb", "tags": "0101000101110111110101010110000011101111000110111011010110100001100110101222221122222221122112121212111111122221122122211121221212122111112211111111111111111111", "positions_angstrom": [[0.085, 1.847, 6.562], [1.021, 8.087, 9.587], [5.733, 1.923, 9.225], [6.001, 3.635, 14.679], [9.48, 2.924, 5.931], [9.494, 8.159, 6.502], [8.336, 3.964, 6.558], [0.481, 10.383, 14.015], [6.788, 7.422, 6.273], [3.18, 3.984, 11.534], [6.85, 1.996, 10.397], [4.405, 4.048, 14.377], [6.843, 3.628, 5.984], [4.237, 5.643, 14.423], [4.39, 6.781, 11.371], [3.206, 5.63, 11.327], [8.626, 8.28, 11.067], [7.314, 9.32, 13.063], [8.656, 5.58, 6.454], [7.619, 4.926, 13.017], [0.212, 9.227, 6.853], [0.106, 3.755, 11.704], [4.4, 2.756, 8.83], [9.75, 2.661, 12.576], [8.275, 7.118, 6.934], [8.798, 7.063, 9.997], [1.369, 8.675, 11.051], [4.267, 8.167, 5.491], [3.259, 9.254, 6.241], [3.869, 7.798, 8.609], [1.657, 8.867, 6.13], [5.261, 3.991, 6.244], [10.222, 1.202, 14.692], [8.135, 5.716, 10.563], [1.7, 3.378, 11.725], [4.216, 2.88, 5.619], [10.463, 5.198, 12.338], [6.632, 0.332, 13.044], [7.066, 5.004, 11.519], [3.722, 3.306, 10.167], [1.594, 2.156, 6.013], [10.28, 0.24, 6.366], [2.362, 7.375, 9.037], [4.63, 7.729, 10.04], [4.068, 7.878, 12.532], [8.092, 7.309, 8.554], [8.317, 1.682, 9.77], [4.084, 3.565, 12.812], [6.776, 3.507, 10.999], [3.715, 9.208, 7.812], [9.099, 2.144, 13.957], [9.921, 9.854, 12.883], [5.203, 6.975, 6.17], [5.751, 5.949, 11.591], [8.313, 3.641, 8.139], [5.21, 0.213, 13.742], [8.772, 8.713, 12.639], [0.012, 2.103, 8.164], [10.393, 6.92, 9.733], [4.516, 6.73, 7.61], [3.172, 1.799, 6.29], [5.078, 5.465, 5.545], [3.427, 1.845, 7.901], [7.283, 5.75, 15.531], [10.062, 3.606, 10.18], [3.462, 0.288, 5.734], [4.916, 3.97, 7.857], [3.53, 3.238, 15.444], [7.73, 1.302, 13.768], [9.313, 2.744, 9.032], [7.4, 4.496, 14.546], [0.502, 9.185, 8.472], [5.406, 0.956, 18.597], [4.299, 4.294, 22.696], [1.822, 2.539, 24.454], [4.632, 6.044, 24.508], [9.881, 2.537, 24.509], [1.823, 6.041, 24.455], [5.498, 3.866, 18.472], [9.309, 5.86, 18.923], [3.189, 9.541, 22.981], [7.071, 9.542, 24.453], [5.776, 7.79, 24.083], [0.525, 4.286, 24.084], [4.299, 0.792, 22.697], [1.771, 7.792, 22.495], [0.524, 7.788, 24.082], [5.723, 6.038, 20.251], [5.612, 9.624, 20.504], [0.527, 0.787, 24.084], [8.44, 9.54, 22.981], [8.123, 0.891, 18.82], [8.326, 7.767, 18.901], [9.551, 0.788, 22.696], [6.736, 0.793, 20.381], [7.022, 7.787, 22.495], [2.716, 8.066, 18.748], [1.822, 9.539, 24.454], [0.116, 8.716, 17.856], [7.073, 6.043, 24.455], [8.142, 9.6, 20.797], [0.422, 6.27, 20.043], [6.728, 4.329, 20.358], [8.164, 2.523, 20.883], [5.611, 2.546, 20.679], [1.705, 7.795, 20.44], [1.588, 4.356, 20.336], [3.188, 6.043, 22.981], [5.774, 0.79, 24.083], [4.631, 9.54, 24.508], [7.069, 2.539, 24.453], [4.187, 9.622, 18.901], [1.79, 8.46, 16.837], [9.882, 6.038, 24.506], [1.771, 4.29, 22.498], [2.278, 6.604, 16.456], [8.438, 2.537, 22.982], [8.439, 6.038, 22.981], [4.629, 2.544, 24.509], [0.881, 9.307, 15.173], [2.783, 4.061, 18.742], [8.627, 3.421, 14.905], [9.549, 4.286, 22.697], [0.437, 2.575, 20.769], [3.189, 2.542, 22.981], [7.021, 0.79, 22.497], [2.908, 2.591, 20.884], [5.774, 4.292, 24.084], [9.504, 2.514, 19.39], [7.019, 4.292, 22.498], [8.218, 5.864, 20.771], [1.772, 0.792, 22.496], [9.55, 7.789, 22.694], [6.712, 7.828, 20.214], [9.831, 6.069, 16.988], [2.822, 6.038, 20.84], [9.446, 9.658, 19.15], [8.098, 4.086, 18.765], [4.3, 7.792, 22.694], [9.881, 9.538, 24.508], [1.55, 0.776, 20.398], [0.127, 4.136, 18.785], [4.12, 2.529, 19.261], [2.957, 9.582, 20.801], [0.118, 0.886, 18.89], [6.762, 2.569, 17.178], [0.974, 6.956, 12.993], [1.213, 4.646, 16.543], [6.502, 0.873, 11.505], [3.469, 9.587, 16.844], [9.225, 7.484, 13.582], [2.887, 0.897, 18.902], [0.399, 9.441, 20.525], [3.457, 0.875, 15.172], [4.225, 6.044, 18.271], [5.097, 7.594, 14.546], [3.145, 10.034, 11.647], [5.521, 8.123, 18.542], [1.899, 0.298, 13.344], [8.583, 7.545, 15.925]]}, "structure_after_r2SCAN": {"cell_angstrom": [10.5, 10.5, 30.0], "elements": "Si Si O O O O Si Si O Si Si Si O O Si O O O O O Si Si Si O Si Si O O Si Si O Si O O O O O Si Si O O O O O O O O O O O Si O Si O O O Si O O O Si O O O O O O O O Si Si O O O O O O O O Hf Hf O Hf Hf O O Hf O O Hf Hf O O O Hf O O O O O O O Hf O O Hf Hf Hf Hf O O Hf Hf O O O Hf Hf O O O O O O Hf O O Hf Hf O O O O Hf O O Hf O O O Hf O Hf O O Pb Pb Pb O O O O O Sr Sr Pb Pb O O Pb", "tags": "0101000101110111110101010110000011101111000110111011010110100001100110101222221122222221122112121212111111122221122122211121221212122111112211111111111111111111", "positions_angstrom": [[0.085, 1.847, 6.562], [1.052, 8.14, 9.589], [5.733, 1.923, 9.225], [6.032, 3.624, 14.415], [9.48, 2.924, 5.931], [9.494, 8.159, 6.502], [8.336, 3.964, 6.558], [0.466, 10.51, 13.694], [6.788, 7.422, 6.273], [3.144, 4.008, 11.51], [6.852, 2.018, 10.39], [4.409, 3.951, 14.424], [6.843, 3.628, 5.984], [4.098, 5.448, 14.925], [4.388, 6.792, 11.373], [3.203, 5.64, 11.269], [8.555, 8.353, 10.964], [7.288, 9.341, 12.994], [8.656, 5.58, 6.454], [7.695, 5.002, 12.968], [0.212, 9.227, 6.853], [0.083, 3.74, 11.682], [4.4, 2.756, 8.83], [9.666, 2.61, 12.441], [8.275, 7.118, 6.934], [8.809, 7.089, 9.982], [1.444, 8.895, 10.94], [4.267, 8.167, 5.491], [3.259, 9.254, 6.241], [3.869, 7.798, 8.609], [1.657, 8.867, 6.13], [5.261, 3.991, 6.244], [10.271, 1.275, 14.542], [8.164, 5.736, 10.544], [1.675, 3.38, 11.635], [4.216, 2.88, 5.619], [10.467, 5.075, 12.518], [6.618, 0.339, 13.025], [7.085, 5.037, 11.493], [3.756, 3.293, 10.191], [1.594, 2.156, 6.013], [10.28, 0.24, 6.366], [2.362, 7.375, 9.037], [4.636, 7.733, 10.035], [4.024, 7.847, 12.538], [8.092, 7.309, 8.554], [8.317, 1.681, 9.766], [3.953, 3.682, 12.869], [6.798, 3.53, 10.988], [3.715, 9.208, 7.812], [9.077, 2.16, 13.862], [9.832, 10.024, 12.636], [5.203, 6.975, 6.17], [5.744, 5.938, 11.585], [8.313, 3.641, 8.139], [5.231, 0.247, 13.786], [8.75, 8.8, 12.514], [0.012, 2.103, 8.164], [10.422, 6.978, 9.817], [4.516, 6.73, 7.61], [3.172, 1.799, 6.29], [5.078, 5.465, 5.545], [3.427, 1.845, 7.901], [7.139, 5.716, 15.458], [10.04, 3.654, 10.154], [3.462, 0.288, 5.734], [4.916, 3.97, 7.857], [3.826, 2.829, 15.391], [7.728, 1.294, 13.764], [9.313, 2.744, 9.032], [7.39, 4.521, 14.458], [0.502, 9.185, 8.472], [5.106, 0.522, 18.035], [3.999, 3.924, 22.108], [1.522, 2.168, 23.865], [4.331, 5.674, 23.919], [9.581, 2.166, 23.92], [1.522, 5.671, 23.866], [5.28, 3.456, 17.984], [9.016, 5.489, 18.401], [2.888, 9.17, 22.392], [6.771, 9.172, 23.864], [5.476, 7.42, 23.494], [0.225, 3.916, 23.495], [3.999, 0.422, 22.108], [1.471, 7.421, 21.907], [0.224, 7.417, 23.494], [5.459, 5.652, 19.674], [5.342, 9.225, 19.949], [0.227, 0.417, 23.495], [8.139, 9.169, 22.392], [7.848, 0.504, 18.252], [8.08, 7.422, 18.356], [9.251, 0.418, 22.107], [6.456, 0.414, 19.805], [6.721, 7.417, 21.907], [2.416, 7.66, 18.098], [1.522, 9.169, 23.865], [-0.204, 8.484, 17.179], [6.773, 5.672, 23.867], [7.864, 9.237, 20.236], [0.145, 5.902, 19.493], [6.44, 3.919, 19.773], [7.875, 2.148, 20.28], [5.301, 2.132, 20.125], [1.45, 7.406, 19.856], [1.301, 3.999, 19.735], [2.888, 5.673, 22.392], [5.474, 0.42, 23.495], [4.33, 9.17, 23.919], [6.769, 2.169, 23.864], [3.956, 9.212, 18.381], [1.511, 8.218, 16.269], [9.582, 5.667, 23.917], [1.471, 3.92, 21.909], [1.502, 6.526, 15.468], [8.138, 2.167, 22.393], [8.139, 5.668, 22.392], [4.328, 2.173, 23.92], [0.891, 9.37, 14.773], [2.543, 3.683, 18.219], [8.632, 3.441, 14.814], [9.249, 3.916, 22.108], [0.142, 2.23, 20.156], [2.888, 2.172, 22.392], [6.721, 0.419, 21.908], [2.616, 2.157, 20.287], [5.474, 3.921, 23.496], [9.22, 2.17, 18.778], [6.719, 3.921, 21.909], [7.916, 5.559, 20.21], [1.471, 0.422, 21.907], [9.25, 7.419, 22.105], [6.465, 7.421, 19.666], [9.594, 5.88, 16.504], [2.556, 5.677, 20.248], [9.16, 9.327, 18.6], [7.845, 3.768, 18.228], [4.0, 7.422, 22.106], [9.581, 9.167, 23.919], [1.276, 0.414, 19.79], [-0.141, 3.797, 18.161], [3.839, 2.144, 18.685], [2.689, 9.193, 20.189], [-0.154, 0.537, 18.317], [6.325, 2.101, 16.476], [0.996, 6.98, 12.842], [0.614, 4.448, 15.788], [6.482, 0.911, 11.504], [3.361, 9.075, 16.233], [9.266, 7.6, 13.448], [2.59, 0.492, 18.236], [0.144, 9.057, 19.909], [3.252, 0.623, 15.051], [4.041, 5.6, 17.692], [5.064, 7.547, 14.644], [3.246, 10.077, 11.506], [5.276, 7.723, 17.973], [1.871, 0.454, 13.045], [8.411, 7.594, 15.666]]}, "run_times": ["melt and quench of 2 cells with the learned potential PET-MAD, 64 runs (160 atoms): 2,044 to 4,398 s each on 4 vCPUs (AMD EPYC, Intel Xeon).", "r²SCAN relaxation, 128 runs (160 atoms): 132 to 1,260 s each on 16 vCPUs (AMD EPYC, Intel Xeon).", "HSE06 single point, 4 runs (160 atoms): 402 to 963 s each on 16 vCPUs (AMD EPYC, Intel Xeon)."]}